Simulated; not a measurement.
{"formula": "Sc3Zr3MnAs2", "space_group": "P-62m", "property": "relaxed structure and formation energy", "method": {"name": "r²SCAN", "program": "dft", "known_error": "On magnetic metals in our tests, it missed measured formation enthalpies by 0.08 eV per atom and volumes by 2% on average. Its competing phases and elements may have used any of our builds. Put on one zero, their energies agreed within 0.13 meV per atom in nine of ten, but about one magnetic run in fifty ended in another state."}, "notes": ["A learned potential took the relaxation's first steps, and DFT finished it. No distortion of lower symmetry was looked for, except any that an order of spins or orbitals brings, so the crystal may be unstable against one.", "The hull is built from a list of measured and predicted phases of these elements, in the same method. Most of those were relaxed by a learned potential and then loosely by DFT, which in a few left the potential's cell as it was.", "In our tests the cohesive energies of 22 transition metals missed by 0.4 eV per atom on average, and a compound carries its elements' errors in proportion.", "The states at the Fermi level are averaged over about 0.1 eV.", "Our list of phases has no other structure of this formula, so none was compared.", "r²SCAN can give a metal moments that are too large, or that the real one lacks, and can choose the wrong order."], "caution": "Some of these results are doubtful; see the notes after them.", "values": {"formation_energy_eV_per_atom": -0.698, "energy_above_hull_meV_per_atom": 76, "cohesive_energy_eV_per_atom": 4.93, "band_gap_eV": 0.0, "states_at_fermi_level_per_eV_per_atom": 0.87, "unenhanced_sommerfeld_coefficient_mJ_per_K2_per_mol_of_atoms": 2.05, "density_g_per_cm3": 5.55, "volume_Å3_per_atom": 20.39, "magnetic_order": "antiferromagnetic", "kind_of_order_is_decided_in_this_method": true, "net_moment_μB_per_formula_unit": 0.0, "dimensions_of_bonding": 3, "is_polar": false, "nearest_neighbours_Å": {"Zr–Mn": 2.65, "Zr–As": 2.85, "Sc–As": 2.96}, "neighbours": {"Sc": "4 As at 2.96 Å, 1 Mn at 3.03 Å and 6 Zr (2 at 3.21 and 4 at 3.28 Å)", "Zr": "2 Mn at 2.65 Å, 2 As at 2.85 Å, 2 Zr at 3.12 Å and 6 Sc (2 at 3.21 and 4 at 3.28 Å)", "Mn": "6 Zr at 2.65 Å and 3 Sc at 3.03 Å", "As": "3 Zr at 2.85 Å and 6 Sc at 2.96 Å"}, "shortest_distances_of_other_pairs_Å": {"Sc–Sc": 3.87, "Mn–Mn": 3.89}, "lowest_mixture_of_other_formulas": [{"formula": "Sc6MnAs2", "space_group": "P-62m", "share_of_atoms": 0.455, "formation_energy_eV_per_atom": -0.781, "structure_is_from": "OQMD"}, {"formula": "Zr3As", "space_group": "P4_2/n", "share_of_atoms": 0.404, "formation_energy_eV_per_atom": -0.834, "structure_is_from": "the Materials Project"}, {"formula": "ZrMn2", "space_group": "P6_3/mmc", "share_of_atoms": 0.091, "formation_energy_eV_per_atom": -0.171, "structure_is_from": "the Materials Project"}, {"formula": "Sc3As2", "space_group": "Pnma", "share_of_atoms": 0.051, "formation_energy_eV_per_atom": -1.324, "structure_is_from": "the Materials Project"}], "energy_above_that_mixture_meV_per_atom": 76}, "structure": {"cell": {"a": 7.382, "c": 3.889}, "sites": [["Sc", "3f", 0.4102, 0, 0], ["Zr", "3g", 0.7561, 0, 0.5], ["Mn", "1a", 0, 0, 0], ["As", "2d", "1/3", "2/3", 0.5]], "relaxed_in": "r²SCAN", "before_relaxation": {"source": "a calculated one from the Open Quantum Materials Database", "space_group": "P-62m", "cell": {"a": 7.484, "c": 3.69}, "sites": [["Sc", "3f", 0.4081, 0, 0], ["Zr", "3g", 0.7543, 0, 0.5], ["Mn", "1a", 0, 0, 0], ["As", "2d", "1/3", "2/3", 0.5]]}}, "notes_on_the_results": {"notes": ["Through its 4 As, Sc shares edges with 6 Sc, and corners with 8 Sc (Sc–As–Sc 136°). That count leaves out Zr and Mn.", "The formation energy is relative to hcp Sc (ferromagnetic in r²SCAN, unlike the real metal; the moments lower that metal by about 40 meV per Sc atom), ω-Zr (lower in r²SCAN than its usual form), antiferromagnetic δ-Mn (lower in r²SCAN than its usual form) and black As (not its usual form).", "In its magnetic order, a distortion shifts atoms by up to 0.01 Å, which is averaged out in the structure that is given."]}, "run_times": {"relaxation_and_ground_state": ["The learned potential PET-OMat, first guess at the structure, which DFT may not use (9 atoms): 12 s on 4 vCPUs (AMD EPYC).", "r²SCAN single point, 6 runs (9 atoms): from 16 s (270 k-points, light settings) to 65 s (624 k-points, spin-polarised) on 4 vCPUs (AMD EPYC), summing to 3.9 min.", "r²SCAN single point, 5 runs (18 atoms, spin-polarised): from 20 s (135 k-points, light settings) to 79 s (312 k-points) on 16 vCPUs (AMD EPYC), summing to 3.0 min.", "r²SCAN relaxation, 2 runs (spin-polarised): 33 s (9 atoms, 250 k-points, 6 steps) and 52 s (18 atoms, 112 k-points, 5 steps) on 16 vCPUs (AMD EPYC).", "r²SCAN single point with band energies (18 atoms, 312 k-points, bands at 130 k-points, spin-polarised): 1.8 min on 16 vCPUs (AMD EPYC).", "Together these used 1.9 vCPU-hours."]}}